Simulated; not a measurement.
{"formula": "C15H14N4O", "space_group": "P-1", "property": "Bader charges", "method": {"name": "r²SCAN+rVV10, with Bader's analysis of the density", "program": "our DFT code", "known_error": "In our tests on over 100 crystals, our DFT code's and VASP's mean charges of an element differed by 0.01 e in the median, and by about 0.3 e at most, in perchlorates, where our DFT code's match a calculation with all the electrons."}, "notes": ["Sites are numbered by element in the order of the structure's list, and are given only where an element's atoms differ by 0.05 e or more.", "A Bader charge is not an oxidation state: in a salt it's usually smaller, and in an alloy it also counts how the atoms share the space.", "Our own script averages the atoms' charges, and gives any maximum of the density on a bond between two like atoms of a non-metal or metalloid to those atoms.", "The remaining notes are on the crystal's structure and ground state.", "In a crystal of molecules, the gap in r²SCAN+rVV10 was typically 35 to 45% narrower than by G₀W₀ in our tests."], "values": {"mean_charges_e": {"C": 0.23, "H": 0.14, "O": -1.2, "N": -1.07}, "charges_of_unlike_sites_e": {"C1": -0.04, "C2": -0.06, "C3": 0.16, "C4": 0.02, "C5": 0.46, "C6": 0.87, "C7": 0.14, "C8": -0.04, "C9": 1.12, "C10": 1.07, "C11": -0.07, "C12": 0.0, "C13": -0.06, "C14": -0.07, "C15": -0.02, "H1": 0.48, "H2": 0.06, "H3": 0.04, "H4": 0.09, "H5": 0.05, "H6": 0.51, "H7": 0.04, "H8": 0.05, "H9": 0.06, "H10": 0.5, "H11": 0.02, "H12": 0.0, "H13": 0.04, "H14": 0.08, "N1": -0.86, "N2": -1.35, "N3": -0.76, "N4": -1.32}, "mean_basin_volumes_Å3": {"C": 9.5, "H": 5.7, "O": 13.4, "N": 16.8}}, "structure": {"cell": {"a": 6.492, "b": 9.189, "c": 10.799, "alpha": 100.27, "beta": 100.74, "gamma": 96.55}, "sites": [["C", "2i", 0.0293, 0.404, 0.1189], ["C", "2i", 0.0288, 0.5471, 0.1869], ["C", "2i", 0.0267, 0.1298, 0.7602], ["C", "2i", 0.0257, 0.241, 0.5737], ["C", "2i", 0.0637, 0.3119, 0.4751], ["C", "2i", 0.1245, 0.1023, 0.8783], ["C", "2i", 0.1505, 0.2482, 0.7068], ["C", "2i", 0.1592, 0.4052, 0.7883], ["C", "2i", 0.1716, 0.9503, 0.2982], ["C", "2i", 0.1755, 0.8417, 0.4751], ["C", "2i", 0.16, 0.6951, 0.9267], ["C", "2i", 0.2525, 0.4123, 0.465], ["C", "2i", 0.3479, 0.5048, 0.8356], ["C", "2i", 0.3486, 0.6488, 0.9042], ["C", "2i", 0.3726, 0.2095, 0.7023], ["H", "2i", 0.1358, 0.7049, 0.7083], ["H", "2i", 0.1761, 0.3687, 0.0999], ["H", "2i", 0.1762, 0.6248, 0.2205], ["H", "2i", 0.1604, 0.8077, 0.9782], ["H", "2i", 0.2096, 0.4873, 0.4], ["H", "2i", 0.2432, 0.0604, 0.1586], ["H", "2i", 0.3284, 0.4802, 0.5594], ["H", "2i", 0.368, 0.3471, 0.4292], ["H", "2i", 0.3582, 0.0969, 0.6465], ["H", "2i", 0.4355, 0.0919, 0.301], ["H", "2i", 0.4648, 0.2142, 0.799], ["H", "2i", 0.4594, 0.2857, 0.6563], ["H", "2i", 0.4969, 0.4711, 0.82], ["H", "2i", 0.4964, 0.7253, 0.9397], ["O", "2i", 0.2793, 0.935, 0.4148], ["N", "2i", 0.112, 0.7307, 0.6199], ["N", "2i", 0.2115, 0.0832, 0.9771], ["N", "2i", 0.2639, 0.826, 0.5918], ["N", "2i", 0.2831, 0.0523, 0.2526]], "relaxed_in": "r²SCAN+rVV10", "starting_structure": "a measured one from the Crystallography Open Database"}, "ground_state": {"method": "r²SCAN+rVV10", "program": "our DFT code", "energy_above_hull_meV_per_atom": 225, "magnetic_order": "none"}, "notes_on_the_results": {"notes": ["The remaining notes are on the crystal's structure and ground state.", "Its volume ends 6% smaller than in the measured structure from which it began. The calculation leaves out thermal and zero-point expansion."]}, "run_times": {"this_property": ["Our DFT code, r²SCAN+rVV10 single point with Bader charges (68 atoms, 72 k-points): 43 s on 16 vCPUs (Intel Xeon)."]}}